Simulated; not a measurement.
{"formula": "TiSnO3", "space_group": "P2_1/m", "property": "infrared spectrum", "method": {"name": "r²SCAN+rVV10, from the harmonic vibrations at Γ and the Born charges, with the response to a field in r²SCAN", "program": "dft", "known_error": "In our tests of r²SCAN on 200 measured infrared and Raman lines of 41 crystals, half of the frequencies were within 1.6% and nine in ten within 7%, soft ones worst, but no intensity was compared with a measurement."}, "notes": ["By symmetry, the optical modes are 10Ag + 5Bg, seen in Raman spectra alone; and 4Au + 8Bu, seen in infrared spectra alone.", "Only a few kinds of bond are examined in naming a mode's motion, so it may also stretch others.", "The lines are at their harmonic, transverse frequencies. Stability away from Γ wasn't calculated. Intensities are areas, averaged over directions and for a mole of the formula as it's written. A relative one has the largest as 100, and is null where symmetry forbids the line. Brackets give the direction of the field that is absorbed. Only the main shares of the kinetic energy are given.", "The values leave out spin–orbit coupling.", "The remaining notes are on the crystal's structure and ground state.", "The gap in r²SCAN+rVV10 is typically 20 to 30% too narrow, by our tests."], "caution": "Some of these results are doubtful; see the notes after them.", "values": {"infrared_active_lines": 12, "strongest_line_cm-1": 657, "its_intensity_km_per_mol": 1477, "total_intensity_km_per_mol": 6699, "highest_polar_longitudinal_frequency_cm-1": 851, "lines": [{"frequency_cm-1": 52, "symmetry": "Bg", "relative_intensity": null, "raman_active": true, "kinetic_energy": "Sn 97%"}, {"frequency_cm-1": 76, "symmetry": "Ag", "relative_intensity": null, "raman_active": true, "kinetic_energy": "Sn 88%"}, {"frequency_cm-1": 83, "symmetry": "Au (∥ b)", "relative_intensity": 12, "raman_active": false, "kinetic_energy": "Sn 44%, Ti 30%, O 26%"}, {"frequency_cm-1": 119, "symmetry": "Bu (⊥ b)", "relative_intensity": 15, "raman_active": false, "kinetic_energy": "O 41%, Sn 39%, Ti 20%"}, {"frequency_cm-1": 123, "symmetry": "Ag", "relative_intensity": null, "raman_active": true, "kinetic_energy": "Sn 80%, O 18%"}, {"frequency_cm-1": 164, "symmetry": "Ag", "relative_intensity": null, "raman_active": true, "kinetic_energy": "O 65%, Ti 30%"}, {"frequency_cm-1": 188, "symmetry": "Bu (⊥ b)", "relative_intensity": 5, "raman_active": false, "kinetic_energy": "O 36%, Ti 32%, Sn 32%"}, {"frequency_cm-1": 203, "symmetry": "Bg", "relative_intensity": null, "raman_active": true, "kinetic_energy": "Ti 77%, O 23%"}, {"frequency_cm-1": 224, "symmetry": "Au (∥ b)", "relative_intensity": 19, "raman_active": false, "kinetic_energy": "O 77%, Ti 23%"}, {"frequency_cm-1": 248, "symmetry": "Ag", "relative_intensity": null, "raman_active": true, "kinetic_energy": "O 61%, Ti 31%"}, {"frequency_cm-1": 260, "symmetry": "Bu (⊥ b)", "relative_intensity": 26, "raman_active": false, "kinetic_energy": "O 94%"}, {"frequency_cm-1": 275, "symmetry": "Bg", "relative_intensity": null, "raman_active": true, "kinetic_energy": "O 83%, Ti 15%"}, {"frequency_cm-1": 278, "symmetry": "Ag", "relative_intensity": null, "raman_active": true, "kinetic_energy": "O 69%, Ti 26%"}, {"frequency_cm-1": 320, "symmetry": "Au (∥ b)", "relative_intensity": 54, "raman_active": false, "kinetic_energy": "O 92%"}, {"frequency_cm-1": 324, "symmetry": "Bu (⊥ b)", "relative_intensity": 4, "raman_active": false, "kinetic_energy": "O 93%"}, {"frequency_cm-1": 335, "symmetry": "Bg", "relative_intensity": null, "raman_active": true, "kinetic_energy": "O 96%"}, {"frequency_cm-1": 380, "symmetry": "Ag", "relative_intensity": null, "raman_active": true, "kinetic_energy": "O 60%, Ti 30%"}, {"frequency_cm-1": 420, "symmetry": "Bu (⊥ b)", "relative_intensity": 45, "raman_active": false, "kinetic_energy": "O 63%, Ti 30%"}, {"frequency_cm-1": 427, "symmetry": "Ag", "relative_intensity": null, "raman_active": true, "kinetic_energy": "O 70%, Ti 27%"}, {"frequency_cm-1": 510, "symmetry": "Ag", "relative_intensity": null, "raman_active": true, "kinetic_energy": "O 99%", "motion": "stretches Ti–O"}, {"frequency_cm-1": 512, "symmetry": "Bu (⊥ b)", "relative_intensity": 35, "raman_active": false, "kinetic_energy": "O 65%, Ti 34%", "motion": "stretches Ti–O"}, {"frequency_cm-1": 515, "symmetry": "Au (∥ b)", "relative_intensity": 84, "raman_active": false, "kinetic_energy": "O 83%, Ti 17%", "motion": "stretches Ti–O"}, {"frequency_cm-1": 623, "symmetry": "Ag", "relative_intensity": null, "raman_active": true, "kinetic_energy": "O 69%, Ti 31%", "motion": "stretches Ti–O"}, {"frequency_cm-1": 657, "symmetry": "Bu (⊥ b)", "relative_intensity": 100, "raman_active": false, "kinetic_energy": "O 75%, Ti 25%", "motion": "stretches Ti–O"}, {"frequency_cm-1": 668, "symmetry": "Bg", "relative_intensity": null, "raman_active": true, "kinetic_energy": "O 95%", "motion": "stretches Ti–O"}, {"frequency_cm-1": 713, "symmetry": "Bu (⊥ b)", "relative_intensity": 56, "raman_active": false, "kinetic_energy": "O 89%", "motion": "stretches Ti–O"}, {"frequency_cm-1": 793, "symmetry": "Ag", "relative_intensity": null, "raman_active": true, "kinetic_energy": "O 83%, Ti 17%", "motion": "stretches Ti–O"}]}, "structure": {"cell": {"a": 6.151, "b": 3.658, "c": 6.702, "beta": 111.4}, "sites": [["Ti", "2e", 0.0178, 0.25, 0.1936], ["Sn", "2e", 0.4196, 0.25, 0.7225], ["O", "2e", 0.0532, 0.25, 0.902], ["O", "2e", 0.3091, 0.25, 0.3865], ["O", "2e", 0.8059, 0.25, 0.3269]], "relaxed_in": "r²SCAN+rVV10", "starting_structure": "a calculated one from the Alexandria database"}, "ground_state": {"method": "r²SCAN+rVV10", "program": "dft", "energy_above_hull_meV_per_atom": 68, "magnetic_order": "none"}, "notes_on_the_results": {"notes": ["The second strongest line, at 515 cm⁻¹, is 84% as strong as the strongest, so a small error could make them change places.", "The Born charges, as means over directions and each element's atoms, are 4.83 for Ti, 3.41 for Sn and −2.75 for O. A line's dipole needn't follow from the mean Born charges, since their principal values run from −4.45 to −1.21 for O.", "The remaining notes are on the crystal's structure and ground state.", "Another structure of this formula, one from the Materials Project in space group R-3, lies 41 meV per atom below the crystal."]}, "run_times": {"this_property": ["r²SCAN+rVV10 finite-difference Γ-point phonons with their ground state (10 atoms, 96 k-points): 49 s on 16 vCPUs (AMD EPYC).", "r²SCAN DFPT permittivity and Born charges with their ground state (10 atoms, 96 k-points, further k-points of its own for the field's response): 15 s on 16 vCPUs (AMD EPYC).", "Together these used 17 vCPU-minutes."]}}